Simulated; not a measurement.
{"formula": "LuMnO3", "space_group": "P6_3cm", "property": "the elastic constants, and the bulk, shear and Young's moduli, in a hybrid", "method": {"name": "small strains in a hybrid, starting from the crystal as relaxed in HSEsol", "program": "dft", "run_in": "HSEsol", "as_run": ["The DFT code strained the relaxed crystal in HSEsol. Its stresses aren't corrected for its coarse k-mesh, since we make no such correction for a magnetic insulator."], "in_general": "The crystal is strained slightly along each independent direction, in the hybrid that relaxed it and its own magnetic order. Each cell's atoms are relaxed on a coarse k-mesh, and r²SCAN's change of stress on a fine one corrects for that, except in a magnetic or correlated insulator, or where a strain nearly closes r²SCAN's gap. The moduli are Hill's means at 0 K. The DFT code relaxes the crystal and each strained cell's atoms, and gives the stresses. Our own scripts combine them and fit the constants."}, "notes": ["The DFT code strained the relaxed crystal in HSEsol. Its stresses aren't corrected for its coarse k-mesh, since we make no such correction for a magnetic insulator."], "structure": {"cell": {"a": 5.977, "c": 11.277}, "sites": [["Lu", "2a", 0, 0, 0], ["Lu", "4b", "1/3", "2/3", 0.0464], ["Mn", "6c", 0.3336, 0, 0.2764], ["O", "2a", 0, 0, 0.3013], ["O", "4b", "1/3", "2/3", 0.2554], ["O", "6c", 0.3042, 0, 0.1128], ["O", "6c", 0.362, 0, 0.4398]], "relaxed_in": "HSEsol", "starting_structure": "a measured one from the Crystallography Open Database"}, "values": {"bulk_modulus_in_GPa": 188, "shear_modulus_in_GPa": 86, "Young's_modulus_in_GPa": 223}, "notes_on_the_results": {"notes": ["Elastic constants in GPa (atoms relaxed under strains of about 1%, x along a and y in the plane of a and b, averaged over magnetic domains): C₁₁ = 256, C₁₂ = 132, C₁₃ = 140, C₃₃ = 384, C₄₄ = 112.", "A polycrystal, by Hill's mean: bulk modulus 188 GPa, shear modulus 85.8 GPa, Young's modulus 223 GPa, Poisson's ratio 0.30."], "on_the_method": {"caveats": ["Its ground state is ferrimagnetic by opposed spins, unequal in size or number, on sites that are all alike in the starting structure."]}}, "run_times": {"this_calculation": ["HSEsol relaxation in a fixed cell for the elastic constants, 7 runs (30 atoms, 24 k-points, spin-polarised): from 12 min (4 steps) to 59 min (13 steps) on 32 vCPUs, summing to 4.1 h."]}}